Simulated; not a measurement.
{"formula": "Ba3Si4", "space_group": "P4_2/mnm", "property": "band gap under pressure", "method": {"name": "r²SCAN, from cells of slightly less and more volume with the shape and atoms relaxed, at 0 K", "program": "dft", "known_error": "In our tests of r²SCAN on nine mostly stiff crystals without moments, the gap's dE/d ln V was on average 1.0 eV from the measured one and its dE/dP 7 meV per GPa, though a soft crystal's error per GPa can be many times that."}, "caution": "The crystal's structure or ground state is in some doubt; see the notes after the results.", "structure": {"cell": {"a": 8.585, "c": 11.909}, "sites": [["Ba", "4d", 0, 0.5, 0.25], ["Ba", "4e", 0, 0, 0.1689], ["Ba", "4f", 0.3368, 0.3368, 0], ["Si", "8i", 0.1027, 0.7003, 0], ["Si", "8j", 0.2006, 0.2006, 0.3546]], "relaxed_in": "r²SCAN", "starting_structure": "a calculated one from the Materials Project"}, "values": {"gap_slope_with_pressure_meV_per_GPa": -57.5, "gap_slope_with_log_volume_eV": 2.05, "least_direct_gap_slope_with_log_volume_eV": 2.05, "hydrostatic_bulk_modulus_GPa": 35.7}, "ground_state": {"method": "r²SCAN", "program": "dft", "energy_above_hull_meV_per_atom": 0, "band_gap_eV": 0.1, "magnetic_order": "none"}, "notes_on_the_results": {"notes": ["With 1% less and more volume (steps of 0.01 in ln V), and the shape and atoms relaxed, the pressure changes by +0.36 and −0.35 GPa, which is a bulk modulus of 35.7 GPa. Each 1% of volume changes a by 0.37% and c by 0.26%.", "The r²SCAN gap changes by −21 meV when squeezed and by +20 meV when stretched, so dE/d ln V is 2.05 eV and dE/dP is −57.5 meV per GPa.", "The gap stays direct, so the least direct gap has nearly the same slope.", "The remaining notes are on the crystal's structure and ground state.", "In r²SCAN, a gap as narrow as this crystal's is often half the real one, or less."]}, "run_times": {"this_property": ["r²SCAN relaxation in a fixed cell, 5 runs (28 atoms, 54 k-points): from 13 s (1 step) to 25 s (4 steps) on 16 vCPUs, summing to 97 s.", "r²SCAN single point with band energies, 3 runs (28 atoms): from 20 s to 24 s (both of those: 36 k-points, bands at 42 k-points) on 16 vCPUs (AMD EPYC), summing to 65 s.", "Together these used 43 vCPU-minutes."]}}